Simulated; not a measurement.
{"conductor": "Mo (bcc)", "boundary": "Σ11 (332)[1-10] symmetric tilt boundary", "disorientation_deg": 50.5, "guest": "Ni", "series": ["The resistance that guests add to the Σ11 (332)[1-10] symmetric tilt boundary of Mo (bcc)", "The resistance that Ni adds to conductors' grain boundaries"], "method": "Landauer transmission at zero bias between two semi-infinite perfect crystals, from plane-wave PAW DFT in our DFT code, in r²SCAN, PBEsol and LAK (the meta-GGA of Lebeda, Aschebrock and Kümmel), all on one structure. The junction's potential comes from a slab of 72 atoms, with about 15 Å or more of each crystal, k-points that span 38 Å or more, a Gaussian smearing of 0.1 eV and no search for lower electronic states. Each crystal's potential comes from a bulk run of its own. The plane waves fade out smoothly around 480 eV in r²SCAN, 360 eV in PBEsol and 570 eV in LAK. The conductance per area, G, is averaged over the electrons' energies at 300 K, with the atoms at rest, and is summed over 1,322 inequivalent k-points in r²SCAN, which the program refined. With G₁ and G₂ the perfect crystals' ballistic conductances, the specific resistance is 1/G − (1/G₁ + 1/G₂)/2, a formula that takes the arriving electrons' directions to be randomised. 1 fΩ m² is 10⁻¹⁵ Ω m². Those sizes and methods are of the cell with 4.3 guests per nm². The clean boundary has the same cutoffs, in its own repeat.", "structure_found_by": "The clean boundary is flat, ordered and at 0 K. 5,443 trials on interatomic potentials, ranked by the learned potential PET-MAD, proposed its forms. r²SCAN relaxed the best in a periodic bicrystal, whose boundaries are about 13 Å apart, and this is the lowest that ended soundly, or the simplest that ties with it. It was then set between two perfect crystals at r²SCAN's lattice, which were held at the offset of that bicrystal's grains, and r²SCAN relaxed the 19 Å between them again, in a slab with about 7 Å or more of each. At 1.07 guests per nm², a learned potential proposed the guest's sites, r²SCAN relaxed 7 of them, and the lowest sound one was taken. Each denser cell starts from that site in a smaller repeat, with no new search, so it needn't be the lowest form at its coverage, and whether it would form wasn't calculated. Every cell was relaxed as a bicrystal with guests at one of its two boundaries, whose grains could part and slide, and then between perfect crystals as the clean one was. The guests are an ordered array, and not a random one. The dilute guest had no moment over 0.1 μB, so no cell has spin.", "tests": "On 15 ordered grain boundaries in 11 conductors, 25 Å of each crystal in the slab changed the resistance by at most 0.5%. Relaxing a region about 10 Å thicker around each of those boundaries changed its resistance by at most 2%. As a second code, SIESTA with TBtrans repeated 200 of our smaller ordered boundaries in PBEsol, on the same structures and by the same formula. Of those, 95 had a guest, and 183 were drawn at random. It gave no result on 2 more. Our DFT code's whole resistance differed from SIESTA's by a median 1.3%, and by at most 20%. In seven null tests, in which the guest was the host's own atom in a shaken supercell, the resistance came within 1.5% of the clean boundary's, and our margin for a real change is twice that. Without the refined run, what the guests add in the main method moved by a median 0.2% of the clean boundary's resistance, and by at most 3%, in 51 cells of 19 cases. A null test at copper's coherent twin was then 3.6% off, so without that run the margin is 7% at a boundary that reflects under a tenth.", "lab_check": "We found no usable measurement of what a known amount of an impurity adds to a boundary's resistance. On elemental metals' clean boundaries this method missed its lab check, as in earlier studies, since real polycrystals resisted up to several times as much.", "the_dilute_site": {"about": "In r²SCAN, PBEsol and RPBE, on r²SCAN's structures, scaled to each method's lattice, at a fixed length and at 0 K. A negative energy favours the boundary over the guest's lowest site in the bulk. In 20 tests, twice the area moved such an energy by about 0.04 eV on average (3 to 6% of the mean size), and by 0.2 eV at most. The lab check above isn't of these energies.", "sort": "in place of Mo", "distance_from_the_boundary's_plane_A": 0.67, "segregation_energy_eV": {"r²SCAN": -1.54, "PBEsol": -1.4, "RPBE": -1.3}}, "by_coverage": [{"guests_per_nm2": 1.07, "guests'_spacing_along_their_rows_and_between_those_A": [10.3, 9.0], "doubts": ["Some of these results are doubtful; see the notes after them."], "results": {"r²SCAN": {"specific_resistance_fOhm_m2": 0.837, "conductance_per_fOhm_m2": 0.5995, "perfect_crystal's_ballistic_conductance_per_fOhm_m2": 1.2, "percent_of_channels_reflected": 50.2, "program's_estimate_of_the_k_sum's_error_in_the_conductance_percent": 0.9}, "PBEsol": {"specific_resistance_fOhm_m2": 0.804, "conductance_per_fOhm_m2": 0.6227, "perfect_crystal's_ballistic_conductance_per_fOhm_m2": 1.25, "percent_of_channels_reflected": 50.1, "program's_estimate_of_the_k_sum's_error_in_the_conductance_percent": 0.8}, "LAK": {"specific_resistance_fOhm_m2": 0.881, "conductance_per_fOhm_m2": 0.5732, "perfect_crystal's_ballistic_conductance_per_fOhm_m2": 1.16, "percent_of_channels_reflected": 50.5, "program's_estimate_of_the_k_sum's_error_in_the_conductance_percent": 0.9}}, "clean_boundary's_specific_resistance_fOhm_m2": {"r²SCAN": 0.914, "PBEsol": 0.886, "LAK": 0.957}, "added_resistance_fOhm_m2": {"r²SCAN": -0.077, "PBEsol": -0.081, "LAK": -0.076}, "added_as_percent_of_the_clean": {"r²SCAN": -8, "PBEsol": -9, "LAK": -8}, "agreement": "All 3 methods with a value have it lower the resistance, by 8% to 9%.", "in_r²SCAN": {"guest's_neighbours_within_1.25_times_its_shortest_bonds_A": {"Mo": [2.48, 2.5, 2.63, 2.66, 2.66, 2.73, 2.88, 2.88, 2.89, 2.89, 3.04, 3.09]}, "widening_over_the_clean_boundary_A": -0.07, "grains'_slide_from_the_start_A": 0.12, "largest_change_in_a_distance_under_3.5_A_from_the_start_A": 0.09, "guest's_Bader_charge_e": -0.68}, "notes_on_the_results": {"doubts": ["In r²SCAN and PBEsol and LAK this cell or the clean one lacks the second, refined self-consistent run, so their difference is less sure.", "In the transmission's longer slab r²SCAN leaves a force of 0.13 eV/Å on a relaxed atom."]}}, {"guests_per_nm2": 4.3, "guests'_spacing_along_their_rows_and_between_those_A": [4.5, 5.2], "doubts": ["Some of these results are doubtful; see the notes after them."], "results": {"r²SCAN": {"specific_resistance_fOhm_m2": 0.904, "conductance_per_fOhm_m2": 0.5763, "perfect_crystal's_ballistic_conductance_per_fOhm_m2": 1.2, "percent_of_channels_reflected": 52.1, "program's_estimate_of_the_k_sum's_error_in_the_conductance_percent": 0.8}, "PBEsol": {"specific_resistance_fOhm_m2": 0.866, "conductance_per_fOhm_m2": 0.5993, "perfect_crystal's_ballistic_conductance_per_fOhm_m2": 1.25, "percent_of_channels_reflected": 51.9, "program's_estimate_of_the_k_sum's_error_in_the_conductance_percent": 0.8}, "LAK": {"specific_resistance_fOhm_m2": 0.953, "conductance_per_fOhm_m2": 0.55, "perfect_crystal's_ballistic_conductance_per_fOhm_m2": 1.16, "percent_of_channels_reflected": 52.4, "program's_estimate_of_the_k_sum's_error_in_the_conductance_percent": 0.8}}, "clean_boundary's_specific_resistance_fOhm_m2": {"r²SCAN": 0.914, "PBEsol": 0.886, "LAK": 0.957}, "added_resistance_fOhm_m2": {"r²SCAN": -0.01, "PBEsol": -0.02, "LAK": -0.004}, "added_as_percent_of_the_clean": {"r²SCAN": -1, "PBEsol": -2, "LAK": 0}, "agreement": "The change is within our margin of 3% in every method.", "in_r²SCAN": {"guest's_neighbours_within_1.25_times_its_shortest_bonds_A": {"Mo": [2.44, 2.44, 2.67, 2.68, 2.68, 2.68, 2.83, 2.83, 2.89, 2.89]}, "widening_over_the_clean_boundary_A": -0.24, "grains'_slide_from_the_start_A": 0.24, "largest_change_in_a_distance_under_3.5_A_from_the_start_A": 0.26, "guest's_Bader_charge_e": -0.64}, "notes_on_the_results": {"doubts": ["In r²SCAN and PBEsol and LAK this cell or the clean one lacks the second, refined self-consistent run, so their difference is less sure.", "In the transmission's longer slab r²SCAN leaves a force of 0.14 eV/Å on a relaxed atom."]}}], "the_boundary": {"about": "In r²SCAN, for the clean boundary in the periodic bicrystal. A bond joins atoms within 3.8 Å. An atom is disturbed if its neighbours lie, as a root mean square, over a tenth of the shortest bond from their places in either grain.", "lattice_constants_A": [3.151, 3.151, 3.151], "energy_J_m2": 1.934, "excess_volume_A3_per_A2": 0.22, "repeat's_area_A2": 23.3, "the_boundary's_plane_is": "a glide plane", "disturbed_atoms_per_nm2": 25.8, "net_bonds_missing_per_nm2": 0.0, "shortest_distances_A": {"bicrystal": {"Mo–Mo": 2.53}, "bulk": {"Mo–Mo": 2.73}}}, "structure_at_4.3_guests_per_nm2": {"guest's_place_among_the_atoms_between_counted_from_0": 13, "repeat_in_the_plane_A": [[4.4559, 0.0, 0.0], [0.0, 5.225, 0.0]], "lower_crystal": {"fills_the_heights_below_A": 3.475, "vectors_A": [[-4.4559, 0.0, 0.0], [0.0, -5.225, 0.0], [2.2279, -1.425, 0.6717]], "atoms_A": [["Mo", 2.258, 3.877, 6.498]]}, "atoms_between_A": [["Mo", 2.257, 4.347, 3.812], ["Mo", 0.029, 2.929, 4.491], ["Mo", 2.257, 1.503, 5.155], ["Mo", 0.029, 0.077, 5.823], ["Mo", 2.256, 3.882, 6.504], ["Mo", 0.029, 2.457, 7.152], ["Mo", 2.255, 1.026, 7.854], ["Mo", 0.025, 4.835, 8.499], ["Mo", 2.258, 3.388, 9.185], ["Mo", 0.024, 1.955, 9.817], ["Mo", 2.25, 0.579, 10.64], ["Mo", 0.031, 4.299, 11.002], ["Mo", 2.208, 2.947, 12.196], ["Ni", 4.435, 1.451, 12.205], ["Mo", 4.384, 4.282, 13.417], ["Mo", 2.164, 0.565, 13.762], ["Mo", 4.391, 1.939, 14.594], ["Mo", 2.157, 3.37, 15.222], ["Mo", 4.39, 4.821, 15.91], ["Mo", 2.161, 1.009, 16.554], ["Mo", 4.387, 2.441, 17.255], ["Mo", 2.159, 3.863, 17.907], ["Mo", 4.387, 0.063, 18.587], ["Mo", 2.158, 1.492, 19.252], ["Mo", 4.386, 2.912, 19.929], ["Mo", 2.158, 4.338, 20.601], ["Mo", 4.385, 0.537, 21.261], ["Mo", 2.157, 1.954, 21.938]], "upper_crystal": {"fills_the_heights_above_A": 22.278, "vectors_A": [[4.4559, 0.0, 0.0], [0.0, 5.225, 0.0], [-2.2279, 1.425, 0.6717]], "atoms_A": [["Mo", 2.156, 1.484, 19.255]]}}, "run_times": ["r²SCAN relaxation between two leads, in our DFT code, 2 runs (48 atoms): 47 to 89 s each on 16 vCPUs (AMD EPYC).", "r²SCAN relaxation of a bicrystal and its third vector, in our DFT code, 2 runs (152 atoms): 67 to 369 s each on 32 vCPUs (AMD EPYC, Intel Xeon).", "r²SCAN relaxation between two leads, in our DFT code (192 atoms): 1,107 s on 32 vCPUs (Intel Xeon).", "r²SCAN transmission in our DFT code (288 atoms): 602 s on one H100.", "PBEsol transmission in our DFT code (288 atoms): 610 s on one H100.", "LAK transmission in our DFT code (288 atoms): 662 s on one H100.", "r²SCAN transmission in our DFT code, 2 runs (72 atoms): 1,229 to 2,766 s each on 16 vCPUs (Intel Xeon).", "PBEsol transmission in our DFT code, 2 runs (72 atoms): 704 to 952 s each on 16 vCPUs (AMD EPYC, Intel Xeon 6975P-C).", "LAK transmission in our DFT code, 2 runs (72 atoms): 717 to 3,098 s each on 16 vCPUs (AMD EPYC, Intel Xeon 6975P-C).", "r²SCAN relaxation of a bicrystal and its third vector, in our DFT code, 2 runs (38 atoms): 31 to 106 s each on 16 vCPUs (AMD EPYC)."]}